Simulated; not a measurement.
{"material": "amorphous Si₇₁B₂₉ oxide", "nominal_atomic_percent": {"B": 10.16, "O": 64.97, "Si": 24.87}, "how_its_cells_were_made": "The learned potential PET-MAD-S 1.6 cooled 6 melts of about 99 atoms (starting temperature 4400 to 4500 K) at 120 K/ps, with its pressure corrected to DFT's, to 45% of their starting temperature, and then to 300 K in a few ps. VASP, in r²SCAN+rVV10 without spin, then relaxed each glass's atoms and volume at 0 K. Springs kept the hot anions from pairing. So fast a quench leaves more disorder than a real glass has, and the composition may really crystallise or unmix.", "cell": "Number 5 of 6. One cell's values scatter about the glass's.", "atoms_in_the_cell": {"B": 10, "O": 65, "Si": 25}, "structure": {"method": "A learned potential's quench, last relaxed in r²SCAN+rVV10 by our DFT code.", "cubic_cell_side_angstrom": 11.571, "positions_angstrom": {"B": [[11.35, 2.8, 7.87], [0.42, 5.88, 0.09], [9.73, 1.96, 0.46], [2.51, 9.68, 11.32], [11.54, 3.46, 0.29], [2.63, 10.99, 6.85], [0.1, 0.91, 9.35], [1.28, 6.71, 9.46], [8.13, 2.38, 10.19], [1.33, 3.29, 9.67]], "O": [[6.69, 8.06, 0.03], [7.15, 10.98, 8.08], [2.64, 3.21, 9.97], [2.5, 7.05, 8.98], [9.33, 7.49, 7.68], [9.37, 9.53, 4.15], [6.08, 10.66, 10.47], [4.69, 0.03, 3.57], [1.6, 9.07, 0.57], [10.94, 1.62, 8.43], [5.92, 9.63, 2.1], [10.86, 9.14, 1.96], [10.65, 10.11, 8.35], [8.27, 11.4, 5.77], [11.04, 0.15, 10.3], [1.46, 0.91, 9.21], [9.34, 2.38, 10.8], [1.4, 10.5, 7.13], [7.09, 3.44, 0.95], [5.69, 11.13, 5.92], [8.98, 1.06, 1.17], [7.52, 3.6, 9.98], [10.8, 9.19, 10.88], [3.8, 9.89, 0.18], [3.84, 0.52, 10.37], [3.42, 11.28, 7.94], [0.84, 3.51, 8.4], [5.25, 6.29, 4.84], [11.52, 7.03, 0.61], [6.75, 1.78, 6.87], [5.26, 0.34, 1.06], [7.45, 1.25, 9.87], [5.09, 3.16, 10.8], [4.51, 1.89, 5.6], [8.07, 2.55, 3.19], [10.82, 10.95, 5.8], [4.28, 6.53, 7.17], [11.47, 8.46, 6.54], [0.11, 4.73, 0.75], [2.13, 10.11, 10.07], [6.31, 4.57, 3.18], [4.57, 2.58, 8.2], [11.2, 5.86, 6.75], [8.85, 4.98, 7.53], [3.06, 11.22, 5.58], [0.13, 7.21, 8.91], [7.65, 6.67, 9.45], [6.85, 6.53, 6.98], [9.68, 4.83, 4.92], [9.68, 0.52, 3.69], [10.12, 7.08, 3.42], [8.8, 4.95, 2.43], [4.27, 5.0, 9.18], [6.02, 7.08, 2.38], [5.6, 4.22, 6.45], [1.2, 5.86, 10.53], [6.17, 5.55, 11.25], [5.08, 7.39, 9.62], [0.43, 3.04, 10.66], [8.31, 8.44, 2.02], [10.81, 2.56, 1.04], [8.69, 10.46, 10.12], [10.67, 3.26, 6.78], [7.23, 0.12, 2.87], [7.76, 6.48, 4.26]], "Si": [[7.35, 11.23, 9.65], [5.37, 2.65, 6.77], [11.46, 10.02, 6.94], [4.15, 3.43, 9.51], [5.5, 5.85, 6.37], [10.08, 4.72, 6.48], [9.67, 8.56, 2.89], [6.99, 0.17, 6.67], [7.57, 3.87, 2.42], [5.77, 11.2, 2.43], [2.7, 11.48, 9.39], [4.49, 0.31, 5.15], [0.03, 8.64, 0.6], [8.14, 6.41, 7.93], [4.77, 11.14, 11.3], [6.3, 6.12, 3.64], [9.16, 5.83, 3.76], [6.44, 3.97, 11.14], [6.4, 6.94, 10.47], [10.94, 7.27, 7.48], [4.01, 6.52, 8.76], [6.75, 8.32, 1.63], [8.52, 1.07, 2.72], [10.28, 10.35, 9.91], [9.52, 10.98, 4.85]]}}, "density": {"method": "The volume that VASP's r²SCAN+rVV10 gave after the learned potential's quench.", "known_error": "It was 4% from the measured density (root mean square) in 45 oxide glasses and dense films.", "caution": "Some of these results are doubtful; see the notes after them.", "g_per_cm3": 1.98, "notes_on_the_results": {"caution": ["In this cell, 12% of the volume lies over 2.2 Å from any atom, where another cell of this glass has 5%. Such holes can put the density, the conductivity and the dielectric constants far under a dense film's."]}}, "thermal_conductivity": {"method": "Calculated by the harmonic theory of Allen and Feldman, in r²SCAN+rVV10 without spin, by our plane-wave PAW DFT code. That relaxed the cell's atoms again at its volume, to 0.003 eV/Å, and found its force constants by perturbation theory, at 500 eV and Γ. They were interpolated to 4×4×4 wavevectors, with the long-ranged forces of the Born charges. A mode's diffusivity sums its couplings to the others by the heat flux, and we gave that sum's delta function a Gaussian's standard deviation of 1.6 meV, which is four spacings of the lower half of the modes. The modes have Bose–Einstein statistics, and the structure is frozen at every temperature. Anharmonicity, the long free paths of sound waves, any electrons' heat and a film's interfaces are left out.", "known_error": "It usually reads low, and it failed its check on films. For about 55 bulk oxide glasses at room temperature, it gave a median 0.8 of the measured value, and 0.65 to 1.1 for eight in ten. About a quarter of those were measured as diffusivities, which we multiplied by our own heat capacities. For 19 oxide and nitride films the median was 0.8 too, but that range was 0.5 to 1.6, and it predicted the changes between one laboratory's films no better than assuming none. In–Zn and In–Ga–Zn oxides read 0.45 to 0.75, and no oxide of Hf or Zr could be checked. Other temperatures are nearly unchecked, and the cold values can be much lower still, as Si₃N₄'s was at 100 K.", "at_300_k_w_per_m_k": 0.797, "along_x_y_and_z_at_300_k_w_per_m_k": [0.769, 0.699, 0.922], "by_temperature_w_per_m_k": {"100 K": 0.396, "150 K": 0.549, "200 K": 0.657, "250 K": 0.737, "300 K": 0.797, "400 K": 0.881, "500 K": 0.936, "600 K": 0.973}}, "dielectric_response": {"method": "Perturbation theory in r²SCAN+rVV10 by our DFT code, on a shifted 2×2×2 mesh, with the ions' part from the harmonic modes at Γ. One soft mode can dominate that part in a cell.", "known_error": "These weren't themselves checked against measurements. In 356 oxide cells both constants were a median 2% above those of a method in VASP, whose static constant erred by about 25% against measured oxides. That one was 1.6 to 1.8 times too high for five of nine films with much La or Zr, and only 0.4 to 0.6 of the four highest measured constants, those of Nb₂O₅, SrTa₂O₆, LaLuO₃ and a bismuth borate.", "electronic_dielectric_constant": 2.04, "static_dielectric_constant": 3.4, "mean_born_charges_e": {"B": 2.2, "O": -1.56, "Si": 3.19}}, "run_times": ["r²SCAN+rVV10 relaxation, perturbation theory with a field and Allen–Feldman sums in our DFT code (100 atoms): 812 s on 16 vCPUs (AMD EPYC)."]}